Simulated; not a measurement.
{"step": "Si• + H₂ → Si–H + H", "site": "a dangling bond on Si, backed by two Si and one O", "place": "0.7 Å into the Si from interface 2, Si(001) under SiO₂", "stack": "SiO₂ on Si(001) (model 3)", "series": ["a molecule that passivates one dangling bond and frees an H atom (at H111, a dangling bond on Si, backed by two Si and one O) in a stack of SiO₂ on Si(001) (model 3), by the molecule", "the step X• + H₂ → X–H + H (X is the site's own atom), at the dangling bonds in a stack of SiO₂ on Si(001) (model 3)", "X• + H₂ → X–H + H (X is the site's own atom), at the dangling bond that H111 leaves in a stack of SiO₂ on Si(001) (model 3), and in stacks of the same bonding, by the stack's biaxial strain", "X• + H₂ → X–H + H (X is the site's own atom), at the dangling bond that H111 leaves in a stack of SiO₂ on Si(001) (model 3), and in stacks of the same bonding, by the channel's share of Ge"], "model": "The clean cell has 208 atoms and is 10.9 × 10.9 Å in the plane. It repeats 18 Å of Si and 12 Å of amorphous SiO₂, with no vacuum. In the plane the Si has r²SCAN's lattice constant (a = 5.444 Å). The film is one small, fully bonded network of about 2.2 g/cm³, which stands in for the glass. The channel's atoms with one, two and three bonds to O number 2, 5 and 2 at interface 1, and 2, 5 and 0 at interface 2. The cell is one of 48 networks that were annealed by switching bonds under a model of springs, with six H atoms on chosen sorts of site. The learned potential PET-MAD relaxed the lowest, and r²SCAN chose among eight for a low energy, a clean gap, a small field in the channel and a usual density. The cell was aged until 47 anneals and pushes with PET-MAD proposed nothing that r²SCAN put 0.01 eV lower. r²SCAN then relaxed its atoms and its period. A real interface has many local structures, and this is only one. The disorder of so small a cell leaves a built-in field of about 0.5 V/nm in the film, in HSE06, which shifts its levels with depth.", "method": "Plane-wave PAW DFT in our DFT code, with waves that fade out about a cutoff of 510 eV and end at 561, the one k-point (¼, ¼, ¼) and 0.01 eV of Gaussian smearing. A model of springs sketched routes for this step, with its possible partners and the sides from which they meet. A learned potential followed those, and proposed 2 routes. The meta-GGA r²SCAN took a single point at each one's top, and relaxed the ends of each, with all atoms free in a fixed lattice. It ran a climbing-image nudged elastic band of five inner images on 1 of them. The screened hybrid HSE06 then relaxed that route's ends and band again. The values in the double range-separated hybrid HISS and the long-range corrected hybrid LC-ωPBE are single points on HSE06's structures. The values in r²SCAN+rVV10 and the GGA RPBE are single points on r²SCAN's structures. The periodic images of each stage's fitted dipole are removed by this study's own model of layered dielectrics. Every functional's start, top and end were solved with a search for lower electronic states. This is one step at one site of one model, and another mechanism can be lower. The energies have no vibrations, tunnelling or temperature.", "known_errors": "Against 10 measured activation energies of H₂'s reaction with dangling bonds and of the H's loss, with zero-point terms, HSE06 was 0.35 eV off on average (16% of their size). That missed our marks, but beat predicting no change between like cases. The others' mean misses were: HISS 0.36 eV (17%), r²SCAN 0.39 eV (18%). At the Si and Ge of a channel, its barriers counted from H₂ in the gas were on average 0.33 eV too low (21%), and its energies to free an H atom 0.48 eV too high (18%). Some of the measured barriers count from H₂ dissolved in the oxide, which could move that first error by 0.1 eV (6%) either way. Those are all in Si, SiGe, SiC or SiO₂, and no other material's, passivant's or step's energy was checked. In 162 cases drawn at random, a wider search from another seed found a top over 0.1 eV lower in r²SCAN for 11, by up to 1.05 eV (65% of its barrier). In 124 cases, VASP's r²SCAN barrier on the same structures differed by 0.01 eV on average (0.9%). A site alone was relaxed once from the clean stack's structure, with no search for lower forms. ", "notes": ["In HSE06 and r²SCAN the H that is given off ends bonded to Si12, and not as a free atom.", "In RPBE the end has a hole in the stack's own bands, or on atoms further from the site. Its energy then may depend on this thin cell, so no barrier or reaction energy uses it."], "conventions": "The reaction energy is the end's less the start's. Each is this route's own local minimum, with the reactants or the products side by side, and their lowest form can lie well under it. Atoms keep their numbers in the clean stack, but for added ones and the site's own H, which follow those, and z runs across the layers. Each near atom is given in one periodic image, so a bond may cross the cell's edge. An IAO charge is an atom's charge in our DFT code's intrinsic atomic orbitals.", "bonds_in_HSE06": {"broken": ["Si12–Si20", "H209–H210"], "formed": ["Si1–H209", "Si12–H210"]}, "barrier_eV": {"HSE06": 0.47, "HISS": 0.62, "LC-ωPBE": 0.76, "r²SCAN": 0.43, "r²SCAN+rVV10": 0.43, "RPBE": 0.36}, "reverse_barrier_eV": {"HSE06": 0.49, "HISS": 0.63, "LC-ωPBE": 0.75, "r²SCAN": 0.48, "r²SCAN+rVV10": 0.48}, "reaction_energy_eV": {"HSE06": -0.01, "HISS": -0.01, "LC-ωPBE": 0.0, "r²SCAN": -0.05, "r²SCAN+rVV10": -0.05}, "eV over the neutral dangling bond alone and H₂ in the gas": {"start": {"HSE06": 0.59, "HISS": 0.56, "LC-ωPBE": 0.58, "r²SCAN": 0.52, "r²SCAN+rVV10": 0.42, "RPBE": 0.85}, "top": {"HSE06": 1.07, "HISS": 1.18, "LC-ωPBE": 1.33, "r²SCAN": 0.95, "r²SCAN+rVV10": 0.85, "RPBE": 1.21}, "end": {"HSE06": 0.58, "HISS": 0.56, "LC-ωPBE": 0.58, "r²SCAN": 0.47, "r²SCAN+rVV10": 0.38}}, "eV over the neutral passivated site alone and a free H atom": {"start": {"HSE06": -0.6, "HISS": -0.56, "LC-ωPBE": -0.51, "r²SCAN": -0.78, "r²SCAN+rVV10": -0.84, "RPBE": -0.58}, "top": {"HSE06": -0.13, "HISS": 0.06, "LC-ωPBE": 0.24, "r²SCAN": -0.35, "r²SCAN+rVV10": -0.41, "RPBE": -0.22}, "end": {"HSE06": -0.62, "HISS": -0.57, "LC-ωPBE": -0.51, "r²SCAN": -0.83, "r²SCAN+rVV10": -0.89}}, "reaction_energy_between_the_separated_parts_eV": {"HSE06": 1.2, "HISS": 1.13, "LC-ωPBE": 1.09, "r²SCAN": 1.3, "r²SCAN+rVV10": 1.27, "RPBE": 1.44}, "agreement_of_the_functionals": {"spread_of_the_barrier": "0.40 eV, or 85% of HSE06's barrier", "all_give_the_reaction_energy_one_sign": true}, "paths": {"HSE06": {"distance_along_it_angstrom": [0.0, 0.25, 0.91, 1.5, 2.06, 2.52, 3.04], "uncorrected_energy_eV": [0.0, 0.01, 0.15, 0.47, 0.12, 0.02, -0.01], "lengths_angstrom": {"Si1–H209": [2.49, 2.4, 2.08, 1.64, 1.47, 1.46, 1.46], "Si12–Si20": [2.39, 2.39, 2.4, 2.52, 2.68, 2.77, 3.02], "Si12–H210": [2.48, 2.46, 2.32, 1.91, 1.57, 1.55, 1.52], "H209–H210": [0.75, 0.75, 0.77, 1.08, 1.78, 2.11, 2.27]}}, "r²SCAN": {"distance_along_it_angstrom": [0.0, 0.22, 1.05, 1.55, 2.01, 2.52, 3.09], "uncorrected_energy_eV": [0.0, 0.0, 0.18, 0.43, 0.13, -0.01, -0.05], "lengths_angstrom": {"Si1–H209": [2.52, 2.45, 2.04, 1.66, 1.48, 1.46, 1.46], "Si12–Si20": [2.4, 2.4, 2.41, 2.53, 2.66, 2.73, 2.85], "Si12–H210": [2.55, 2.5, 2.29, 1.91, 1.58, 1.55, 1.54], "H209–H210": [0.75, 0.75, 0.79, 1.06, 1.67, 2.09, 2.34]}}}, "hydrogen's_vibrations_in_r²SCAN": {"moving_atoms_with_all_others_held": ["H209", "H210"], "harmonic_modes_per_cm": {"start": [291, 365, 449, 495, 701, 4227], "top": ["1063i", 650, 696, 827, 954, 1322], "end": [527, 608, 651, 782, 1854, 2307], "H₂ in the gas": [4437]}, "zero_point_energy_to_add_eV": {"barrier": {"H": -0.129, "D": -0.091}, "top_over_H₂_in_the_gas": {"H": 0.0, "D": 0.0}, "reverse_barrier": {"H": -0.141, "D": -0.1}, "reaction_energy": {"H": 0.013, "D": 0.009}}}, "rates": {"about": "Estimates as (kT/h) exp(−barrier/kT), with any zero-point term above, and with no entropy or tunnelling. They are for atoms that already lie as at that end, so the supply of a reactant isn't in them. A barrier under 0.15 eV has none, nor has a path with no top between its ends, or an end that is held or that lies over a dip. The isotope ratio is from the harmonic partition functions of the modes above. An error of 0.1 eV is a factor of 18 at 125 °C, and of 6 at 400 °C.", "forward at 125 °C": {"log10_per_second": {"HSE06": 8.6, "HISS": 6.7, "LC-ωPBE": 4.9, "r²SCAN": 9.1, "r²SCAN+rVV10": 9.1, "RPBE": 10.0}, "spread_in_decades": 5.1, "rate_over_that_with_D_for_every_moving_H": 4.7}, "forward at 400 °C": {"log10_per_second": {"HSE06": 10.6, "HISS": 9.5, "LC-ωPBE": 8.4, "r²SCAN": 10.9, "r²SCAN+rVV10": 10.9, "RPBE": 11.4}, "spread_in_decades": 3.0, "rate_over_that_with_D_for_every_moving_H": 2.9}, "reverse at 125 °C": {"log10_per_second": {"HSE06": 8.5, "HISS": 6.7, "LC-ωPBE": 5.2, "r²SCAN": 8.6, "r²SCAN+rVV10": 8.6}, "spread_in_decades": 3.4, "rate_over_that_with_D_for_every_moving_H": 3.7}, "reverse at 400 °C": {"log10_per_second": {"HSE06": 10.5, "HISS": 9.5, "LC-ωPBE": 8.6, "r²SCAN": 10.6, "r²SCAN+rVV10": 10.6}, "spread_in_decades": 2.0, "rate_over_that_with_D_for_every_moving_H": 2.2}}, "electrons_in_HSE06": {"gap of Si, eV": 1.13, "start": {"iao_charges": {"H209": 0.02, "H210": -0.03, "Si1": 0.54}, "hirshfeld_spins": {"Si1": 0.5}, "localised orbitals over the valence edge of Si": [{"eV": 0.14, "spin": "up", "filling": 1.0, "largest_shares": {"Si1": 0.37, "Si9": 0.07, "Si10": 0.07, "O154": 0.06}}]}, "top": {"iao_charges": {"H209": -0.07, "H210": -0.04, "Si1": 0.68}, "hirshfeld_spins": {"Si1": 0.18, "H210": 0.17, "Si20": 0.1, "Si12": 0.08}, "localised orbitals over the valence edge of Si": [{"eV": 0.13, "spin": "up", "filling": 1.0, "largest_shares": {"H210": 0.16, "Si20": 0.1, "Si1": 0.09, "H209": 0.08}}, {"eV": 1.16, "spin": "down", "filling": 0.0, "largest_shares": {"H210": 0.17, "Si1": 0.09, "Si20": 0.08, "H209": 0.07}}]}, "end": {"iao_charges": {"H209": -0.11, "H210": -0.09, "Si1": 0.7}, "hirshfeld_spins": {"Si20": 0.39, "Si12": 0.08, "H210": 0.07}, "localised orbitals over the valence edge of Si": [{"eV": 0.77, "spin": "down", "filling": 0.0, "largest_shares": {"Si20": 0.32, "H210": 0.07, "Si12": 0.07}}]}}, "ends_in_HSE06": {"start": [{"atom": "H209", "bonds_angstrom": {"H210": 0.749}}, {"atom": "H210", "bonds_angstrom": {"H209": 0.749}}, {"atom": "Si1", "bonds_angstrom": {"O154": 1.633, "Si10": 2.32, "Si9": 2.332}, "bond_angles_degrees": [109.8, 112.0, 116.5]}], "end": [{"atom": "H209", "bonds_angstrom": {"Si1": 1.463}}, {"atom": "H210", "bonds_angstrom": {"Si12": 1.523}}, {"atom": "Si1", "bonds_angstrom": {"H209": 1.463, "O154": 1.639, "Si9": 2.34, "Si10": 2.347}, "bond_angles_degrees": [105.9, 106.0, 106.1, 108.9, 114.8, 115.3]}]}, "near_atoms_in_HSE06_angstrom": {"start": {"H210": [-0.21, 0.4, -0.67], "H209": [-0.37, -0.33, -0.67], "Si12": [0.84, 1.48, 1.3], "Si2": [2.4, 0.15, 0.09], "O187": [1.88, -1.05, -0.93], "Si1": [-0.6, -2.66, 0.2], "O156": [-2.71, 0.38, -1.07], "Si17": [-0.51, 0.14, 2.74], "Si9": [-1.94, -1.31, 1.54], "Si3": [-0.36, 3.14, 0.04], "Si139": [-2.06, 1.47, -2.07], "O160": [-1.22, 2.6, -1.27], "O207": [-1.04, 0.74, -3.09], "Si6": [-3.5, -0.16, 0.23], "Si133": [1.96, -1.3, -2.52], "O178": [0.47, -1.44, -3.13], "O175": [3.22, 1.21, -0.87], "O154": [-1.36, -3.58, -0.91], "Si142": [-0.56, -0.51, -3.97], "Si10": [0.84, -3.98, 1.46], "Si20": [2.23, 2.83, 2.71], "Si129": [-2.35, -4.14, -2.06], "Si19": [-0.55, -5.3, 2.82]}, "top, those over 0.1 Å from the start": {"H210": [0.0, 0.0, 0.0], "H209": [-0.15, -1.04, -0.24], "Si12": [0.73, 1.34, 1.15], "O187": [1.99, -1.1, -0.99], "Si1": [-0.67, -2.52, 0.23], "O156": [-2.58, 0.35, -0.98], "Si9": [-2.06, -1.33, 1.66], "O207": [-0.94, 0.68, -2.98], "Si133": [2.05, -1.33, -2.59], "O178": [0.56, -1.48, -3.19], "O154": [-1.3, -3.41, -0.98], "Si20": [2.16, 2.78, 2.64]}, "end, those over 0.1 Å from the start": {"H210": [-0.3, 0.39, -0.08], "H209": [-0.12, -1.75, -0.83], "Si12": [0.52, 1.19, 0.93], "O187": [2.0, -1.08, -1.01], "Si1": [-0.72, -2.66, 0.14], "O156": [-2.65, 0.43, -1.0], "O160": [-1.25, 2.71, -1.34], "O207": [-0.92, 0.67, -2.94], "Si133": [2.07, -1.32, -2.6], "O178": [0.59, -1.47, -3.24], "O154": [-1.59, -3.74, -0.72], "Si129": [-2.41, -4.22, -2.02]}}, "run_times": ["r²SCAN relaxation in our DFT code (208 atoms): 37 s on 16 vCPUs (AMD EPYC).", "r²SCAN single point with a search for lower states in our DFT code, 5 runs (207 to 209 atoms): 67 to 162 s each on 16 vCPUs (AMD EPYC, Intel Xeon).", "sketches of the reaction's routes from a model of springs: 4 s on 2 vCPUs (AMD EPYC).", "searches for saddles and their ends with a learned potential, and not DFT (209 atoms): 26 s on one shared H100.", "r²SCAN single point in our DFT code, 2 runs (209 atoms): 41 to 42 s each on 16 vCPUs (AMD EPYC).", "r²SCAN relaxation of a reaction's end in our DFT code, 5 runs (207 to 209 atoms): 94 to 200 s each on 16 vCPUs (AMD EPYC, Intel Xeon).", "r²SCAN elastic band in our DFT code (209 atoms): 1,259 s on 16 vCPUs (Intel Xeon).", "HSE06 relaxation in our DFT code (208 atoms): 17 s on one H200.", "HSE06 single point with a search for lower states in our DFT code, 5 runs (207 to 209 atoms): 24 to 48 s each on one H200.", "HSE06 relaxation of a reaction's end in our DFT code (209 atoms): 416 s on 16 vCPUs (AMD EPYC).", "HSE06 relaxation of a reaction's end in our DFT code, 2 runs (207 to 209 atoms): 16 to 18 s each on one H200.", "HSE06 elastic band in our DFT code (209 atoms): 120 s on one H200.", "HISS single point with a search for lower states in our DFT code, 5 runs (207 to 209 atoms): 38 to 54 s each on one H200.", "RPBE single point with a search for lower states in our DFT code, 5 runs (207 to 209 atoms): 53 to 112 s each on 16 vCPUs (AMD EPYC, Intel Xeon).", "r²SCAN+rVV10 single point with a search for lower states in our DFT code, 5 runs (207 to 209 atoms): 80 to 251 s each on 16 vCPUs (AMD EPYC, Intel Xeon).", "LC-ωPBE single point with a search for lower states in our DFT code, 5 runs (207 to 209 atoms): 58 to 80 s each on one H200.", "r²SCAN displacements of hydrogen in our DFT code, 3 runs (209 atoms): 297 to 699 s each on 16 vCPUs (AMD EPYC, Intel Xeon)."]}